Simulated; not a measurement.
{"property": "binding energies and charge levels of a defect pair", "host": "silicon", "formula": "Si", "space_group": "Fd-3m", "defect": "C on a site of Si next to Sn on a site of Si", "symbol": "C_Si–Sn_Si", "method": "The defects' values and the gaps are calculated by DFT, and not measured. The main ones are the hybrid HSE06's, with r²SCAN's beside them where those were obtained. The program is the DFT code, a plane-wave PAW code, at 420 eV, with one mean-value k-point in each supercell. In every functional the cell is held at r²SCAN's lattice, and the host's sites and the distances between them are r²SCAN's. At each charge r²SCAN relaxed many starts in the small cell (sites, bonds made or broken, spins and random moves), and the best of those in the main cell. HSE06 then relaxed the best few at the charges that might be stable, with further starts where a carrier might settle on one atom. In the main cell the lowest states' energies add r²SCAN's change from that k-point to a 2×2×2 mesh. Charged cells have Kumagai and Oba's correction (Phys. Rev. B 89, 195205), by our own code, with the static permittivity. Band edges are the perfect crystal's in the same functional, a hybrid's from a coarse mesh plus r²SCAN's change to a fine one, and they aren't shifted to the measured gap. As a check of the size, r²SCAN's lowest structures were relaxed again in the large cell. There is no spin–orbit coupling, dispersion term or vibrational energy. Each run's spin is collinear and fixed. Open shells with no net spin were tried only on dangling bonds in a covalent crystal, or where some moments had turned over by themselves. Holes on separate anions were mostly tried only with parallel spins, so their net spin is undecided.", "known_error": "Against 60 measured levels of pairs, most of them in Si and none a deep one in an oxide, this method's HSE06 missed by 0.09 eV on average and by at most 0.42, so close levels or spins may be in the wrong order, and 14 of the 60 came out metastable or at or beyond a band's edge. Against 18 measured binding energies HSE06 missed by 0.21 eV on average and by at most 0.74, nearly always binding too strongly. Other functionals' values weren't checked against measurements. Levels in wide-gap oxides and nitrides are probably less sure, since they move with the share of exact exchange. The large cell moved about 95% of r²SCAN's levels and bindings by 0.09 eV or less, though it tends to move a layered host's further. Searching 61 defects again, with three times the random moves, found a lower state in HSE06 for 5 of them, by 0.2 to 0.5 eV, and at 7 of 183 stable charges.", "definitions": "The two parts are nearest neighbours of their kinds of site, and an interstitial lies beside its partner or on an atom beside it. A binding energy is the separate parts' energy less the pair's, so it's positive where they attract. At a fixed charge the parts share it in the cheapest way that their counted states allow, which may leave a hole (h⁺) or an electron (e⁻) to the crystal. At a given Fermi level each has its own stable charge, and electrons come and go at that level. A neutral defect is the lowest of its neutral state and its charged ones with their carriers given to the crystal, at the band's edge or self-trapped. Each charge has the lowest sites, shape and spin that were found for it, so a level may join states on unlike sites. Levels are thermodynamic. Stable charges, structures and unlabelled values are HSE06's. A level at or just beyond an edge is of a localised state, and may lie inside the real gap, above all where HSE06's is too narrow. Another functional's values are for the same charges, from its own valence band, and may lie outside its own gap. They're left out where no such state was obtained in it, or its lowest isn't counted. A state isn't counted if a carrier has over 30% of its weight spread on the far half of the atoms, so shallow, hydrogen-like levels are missing, and such a donor or acceptor shows as charged across the gap. Nor is one in which the host breaks down at an extreme charge, by joining its anions with more holes than the parts bring or by further atoms leaving their sites, though most that have a milder charge's shape do count, as do most pairs with v_O at +2. Such states weren't searched in full. A state's energy is its cell's less the perfect cell's, with its electrons exchanged at the valence band's top and no reservoir for its atoms. Its nearest atoms are in Å from its middle. An atom's moment is the spin in its share of the cell, which can be a neighbour's dangling bond's. A small v is a vacancy.", "notes_with_values_in_HSE06_unless_they_name_another_method": [], "band_gap_eV": {"HSE06": 1.14, "r2SCAN": 0.77}, "binding_energies": {"at_fixed_charge": [{"reaction": "C_Si(0) + Sn_Si(0) → C_Si–Sn_Si(0)", "binding_eV": {"HSE06": 0.32, "r2SCAN": 0.33, "r2SCAN_in_the_large_cell": 0.31}}], "by_fermi_level_in_HSE06": [{"fermi_level": "the valence band's top", "reaction": "C_Si(0) + Sn_Si(0) → C_Si–Sn_Si(0)", "binding_eV": {"HSE06": 0.32}}, {"fermi_level": "mid-gap", "reaction": "C_Si(0) + Sn_Si(0) → C_Si–Sn_Si(0)", "binding_eV": {"HSE06": 0.32}}, {"fermi_level": "the conduction band's bottom", "reaction": "C_Si(0) + Sn_Si(0) → C_Si–Sn_Si(0)", "binding_eV": {"HSE06": 0.32}}], "between_neutral_defects_in_HSE06": {"binding_eV": {"HSE06": 0.32}, "with_their_carriers_in_the_crystal": []}, "further_apart_in_r2SCAN": {"charge": 0, "about": "Some pairings beyond nearest neighbours, on the nearest pair's kinds of site, each relaxed once at its spin, with no search. A negative energy means that it's bound more strongly.", "pairings": [{"sites_apart_Å": 3.85, "energy_above_the_nearest_pair_eV": {"r2SCAN": 0.24}}, {"sites_apart_Å": 4.52, "energy_above_the_nearest_pair_eV": {"r2SCAN": 0.36}}, {"sites_apart_Å": 5.45, "energy_above_the_nearest_pair_eV": {"r2SCAN": 0.32}}]}}, "stable_charges_in_HSE06": [0], "charge_transition_levels": [], "parts_alone": {"C_Si": {"stable_charges_in_HSE06": [0], "charge_transition_levels": []}, "Sn_Si": {"stable_charges_in_HSE06": [0], "charge_transition_levels": []}}, "states": [{"method": "HSE06, with r²SCAN's change to the finer mesh in its energy", "charge": 0, "stable_for_fermi_levels_eV": [0.0, 1.14], "net_spin_μB": 0, "structure": "One Sn lies on a 4-fold site of Si, with 1 C at 2.27 Å and 3 Si at 2.57 Å. One C lies on a 4-fold site of Si, with 3 Si at 1.97 to 1.98 Å and 1 Sn at 2.27 Å. Those two atoms are 2.27 Å apart.", "energy_eV": {"HSE06": -5004.855}, "of_which_Kumagai_Oba_correction_eV": 0, "nearest_atoms": ["Sn -0.66 0.66 0.66", "C 0.66 -0.66 -0.66", "Si 1.74 -1.74 0.58", "Si -0.58 -1.74 -1.74", "Si 1.74 0.59 -1.74", "Si -2.23 2.23 -0.64", "Si 0.64 2.23 2.23", "Si -2.23 -0.64 2.23"]}], "search": {"charges_tried": [-2, -1, 0, 1, 2], "r2SCAN_relaxations_in_the_small_cell": 217, "r2SCAN_relaxations_in_the_main_cell": 12, "HSE06_relaxations": 1}, "host_crystal": {"lattice": "relaxed in r²SCAN", "primitive_cell_Å": ["0.0000 2.7221 -2.7221", "-2.7221 -2.7221 0.0000", "0.0000 2.7221 2.7221"], "atoms_Å": ["Si -2.0415 0.6805 -2.0416", "Si -0.6805 2.0416 2.0416"], "static_permittivity_in_r2SCAN_xx_yy_zz": [11.7, 11.7, 11.7], "supercells": {"small": {"atoms": 64, "nearest_image_Å": 10.9}, "main": {"atoms": 216, "nearest_image_Å": 16.3, "matrix": [[-3, -6, -3], [-3, 0, 3], [-3, 0, -3]], "k_point": [0.23, -0.23, -0.25]}, "large": {"atoms": 512, "nearest_image_Å": 21.8}}}, "run_times": ["search of many r²SCAN relaxations, four at a time, in the small cell, 7 runs (64 atoms): 283 to 974 s each on 16 vCPUs (AMD EPYC, Intel Xeon).", "r²SCAN relaxation, in the main cell, 16 runs: 70 to 247 s each on 8 vCPUs (AMD EPYC).", "HSE06 band edges, in the primitive cell (2 atoms): 7 s on 32 vCPUs (AMD EPYC).", "r²SCAN band edges, in the primitive cell, 2 runs (2 atoms): 6 to 14 s each on 32 vCPUs (AMD EPYC).", "HSE06 relaxation, in the main cell, 2 runs: 7 to 8 s each on one H100.", "r²SCAN single point, in the main cell on 2×2×2 k-points, 9 runs: 87 to 252 s each on 16 vCPUs (AMD EPYC, Intel Xeon).", "r²SCAN single point, in the main cell: 65 s on 8 vCPUs (AMD EPYC).", "r²SCAN relaxation, in the large cell: 113 s on 32 vCPUs (AMD EPYC).", "r²SCAN relaxation, in the large cell: 9 s on one H100."]}